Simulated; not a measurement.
{"molecule": "CoCp(CO)(NCMe)", "what": "How (acetonitrile)(carbonyl)(cyclopentadienyl)cobalt ionises, takes up an electron and breaks into ions, in the gas", "formula": "C8H8CoNO", "ligands": {"Cp": "cyclopentadienyl", "CO": "carbonyl", "NCMe": "acetonitrile"}, "about": "Each species is calculated as one molecule in vacuum, in its lowest form found. Molecules are chosen to fill series, and some have never been made.", "series": ["The ions of MCp(CO)(NCMe), in the gas", "The ions of CoCp(CO)L (L neutral), in the gas", "Ions by the loss of Cp from MCp(CO)(NCMe), in the gas", "Ions by the loss of Cp from CoCp(CO)L (L neutral), in the gas", "Ions by the loss of CO from MCp(CO)(NCMe), in the gas", "Ions by the loss of CO from CoCp(CO)L (L neutral), in the gas", "Ions by the loss of NCMe from MCp(CO)(NCMe), in the gas", "Ions by the loss of L from CoCp(CO)L (L neutral), in the gas"], "method": {"program": "PySCF 2.15.1, with density fitting. Our own code converges most of its orbitals, by direct minimisation, moves the atoms, and does some of its sums in a faster order.", "structures": "Relaxed in ωB97X-D3(BJ) and def2-TZVP (def2-SVP on C and H past 12 atoms), with core potentials beyond Kr, and with diffuse s and p functions for an anion. Differences of its forces gave the harmonic vibrations. Hirshfeld's charges and spins rest on spherical, spin-restricted Hartree–Fock atoms in their ground configurations, with fractional fillings.", "search": "A neutral's shapes, conformers and spins were searched with the learned potential OrbMol-v2, and then with DFT. Each ion was relaxed in its likely spins, first in def2-SVP, from the neutral's structure, from forms that the potential proposed and, with up to 8 atoms, from stretched and bent ones. It's the lowest form that any start reached, even if its bonds changed. Other isomers weren't searched for, and may lie lower. Anions were also given a start with an acetonitrile bound side-on. A second search for CoCp(CO)(NCMe)⁻ started with a neutral ligand pulled off. For CoCp(NCMe) the neutral was also given a start with its acetonitrile side-on, and the ions started from an earlier search's forms too. For Co(CO)(NCMe)⁻ and CoCp(NCMe), a low form with other bonds that the search had passed over was then tried in ωB97M-V. DFT then also relaxed CoCp(CO)(NCMe)⁻, Co(CO)(NCMe)⁻ and CoCp(NCMe)⁻ from the potential's forms with an acetonitrile split into CH3 and CN on the metal. DFT then also relaxed CoCp(CO)(NCMe)⁻ from the potential's forms with CN on the metal, and the acetonitrile's CH3 on a CO. No neutral had such a start, so an affinity to one of those forms includes the energy of its change of bonds. Whatever its spin, such a further form is given only if, with the shared terms, it's over 0.05 eV below the first in ωB97M-V, and below it in another functional too.", "energies": "Differences of single points on those structures, with all electrons and scalar relativity (X2C), in x2c-TZVPPall with diffuse s, p and d functions (on H, x2c-TZVPall with a diffuse s). Each electronic state is the lowest found in ωB97X-D3(BJ), and the other methods start from it. Open shells are unrestricted, and so is a singlet where that was found to lower it. The main method is ωB97M-V, whose VV10 term is added after convergence, and B2GP-PLYP is a double hybrid. Each species has the spin that is lowest in ωB97M-V, unless all three other functionals put another lower. PBE0, and r²SCAN more so, tend to spread a hole or an extra electron too widely, which makes such ions too stable. An anion counts only if it holds its electron, in ωB97M-V and at its own structure, since the energy of one that doesn't depends on the basis.", "shared_terms": "Every method's value includes the same spin–orbit shift, from two-component X2C with Boettger's screening, in a split-valence basis, with 30% exact and 70% non-collinear Slater exchange, whose spin part is scaled where a transition metal's spin would otherwise change. In tests that scaling itself lowered a state by up to 0.14 eV (2% of an ionisation energy), and which states had it isn't recorded. The shift can also miss much of a degenerate level's lowering, which matters most in small radicals of heavy metals. Adiabatic values and thresholds are for 0 K, with the same unscaled zero-point energies. Vertical ones have none. An affinity is positive where the anion lies below the neutral.", "neutrals_whose_search_was_refined_in_PBE0-D3(BJ)_in_dft": ["CoCp(CO)(NCMe)", "Cp", "CoCp(NCMe)", "CO", "CoCp(CO)", "MeCN"]}, "checks_against_measurements": ["On 24 measured vertical ionisation energies of transition metals' compounds (d⁰ and d¹⁰ halides and oxides, metallocenes and two carbonyls), ωB97M-V is off by a mean of 0.22 eV (2.3%), which passes the limit of 5% that was set beforehand, as do its trends. It had no case like this one, so this counts as unchecked.", "On 23 measured adiabatic ionisation energies of transition metals' compounds (small oxides, carbonyls, Cp compounds and three monofluorides), ωB97M-V is off by a mean of 0.22 eV (2.9%), which passes the limit of 5% that was set beforehand, as do its trends. It had no case like this one, so this counts as unchecked.", "On 36 measured adiabatic electron affinities of transition metals' compounds (mostly oxides and carbonyls, with only two halides), ωB97M-V is off by a mean of 0.20 eV (9.8%), which passes the limit of 12% that was set beforehand, as do its trends. It had no case like this one, so this counts as unchecked.", "On 14 measured vertical detachment energies (two thirds of them of metal halides' closed-shell anions), ωB97M-V is off by a mean of 0.13 eV (2.7%), but that is too few to judge. It gave no value for 1 more. Its mean signed error is -2.0%, and its largest is 0.22 eV. Its differences between related molecules are 17% off, and 5 of the 5 that are clearly not zero have the right sign. The other methods' mean errors are PBE0-D3(BJ) 11.1% on 14, r²SCAN-D4 15.0% on 14, B2GP-PLYP-D3(BJ) 5.4% on 14, CCSD(T) 1.2% on 14.", "On 16 measured thresholds of dissociative ionisation (of halomethanes, three hydrides and three carbonyls), ωB97M-V is off by a mean of 0.25 eV (2.1%), which passes the limit of 3% that was set beforehand, as do its trends. It had no case like this one, so this counts as unchecked.", "Vertical affinities and the other thresholds have no check of their own."], "check_of_the_search": "120 of these molecules, of up to 25 atoms, were drawn at random and calculated again from other starts, with twice the search. Of 63 main-group ones, 59 kept their ionisation energies and adiabatic affinity within 0.05 eV (about 0.5% of an ionisation energy), and in 1 a value changed by over 0.2 eV or only one search found the ion. Of 57 with a transition metal, 54 kept their ionisation energies and adiabatic affinity within 0.05 eV (about 0.5% of an ionisation energy), and in none a value changed by over 0.2 eV or only one search found the ion.", "check_in_a_second_code": "Psi4 1.11 repeated ωB97M-V's single points for 56 small molecules drawn at random, from its own first guess and with no search for the electronic state. Of 99 adiabatic ionisation energies and affinities, 88 agree within 0.02 eV (about 0.2% of an ionisation energy, or 1% of an affinity), and 9 differ by over 0.1 eV. In 8 of those Psi4's total energies are the higher, as they would be if it stopped in a higher state. The median difference is 0.3 meV. ", "doubts": ["Some of these results are doubtful; see the notes after them."], "ionisation": {"vertical_ionisation_energy": {"eV": {"ωB97M-V": 5.73, "PBE0-D3(BJ)": 5.78, "r²SCAN-D4": 5.97, "B2GP-PLYP-D3(BJ)": 6.7}, "agreement": "They agree on its sign, and span 0.97 eV (17% of ωB97M-V's).", "of_which_eV": {"spin–orbit": 0.0}}, "adiabatic_ionisation_energy": {"eV": {"ωB97M-V": 5.5, "PBE0-D3(BJ)": 5.63, "r²SCAN-D4": 5.92, "B2GP-PLYP-D3(BJ)": 6.68}, "agreement": "They agree on its sign, and span 1.18 eV (21% of ωB97M-V's).", "of_which_eV": {"zero-point": 0.01, "spin–orbit": 0.0}}, "the_ion's_relaxation_from_the_neutral's_structure_in_ωB97M-V_eV": -0.24, "the_orbital_that_is_emptied_in_ωB97M-V": {"percent_on": {"Co 3d": 72, "C 2p": 22}, "rms_radius_Å": 1.5, "without_that_electron_it_is_a": "doublet"}}, "attachment": {"adiabatic_electron_affinity": {"the_ion_is": "rearranged", "eV": {"ωB97M-V": 1.71, "PBE0-D3(BJ)": 1.6, "r²SCAN-D4": 1.41, "B2GP-PLYP-D3(BJ)": 0.47}, "agreement": "They agree on its sign, and span 1.24 eV (73% of ωB97M-V's).", "of_which_eV": {"zero-point": 0.09, "spin–orbit": 0.0}}, "anion's_vertical_detachment_energy": {"the_ion_is": "rearranged", "eV": {"ωB97M-V": 2.68, "PBE0-D3(BJ)": 2.49, "r²SCAN-D4": 2.52, "B2GP-PLYP-D3(BJ)": 2.85}, "agreement": "They agree on its sign, and span 0.36 eV (13% of ωB97M-V's).", "of_which_eV": {"spin–orbit": 0.0}}, "the_extra_electron's_orbital_in_the_relaxed_anion_in_ωB97M-V": {"percent_on": {"Co 3d": 82, "C 2p": 9}, "rms_radius_Å": 1.2, "without_that_electron_it_is_a": "triplet"}, "notes": ["At the neutral's structure, CoCp(CO)(NCMe)⁻ isn't bound in these calculations, so no vertical affinity is given.", "CoCp(CO)(NCMe)⁻ has 1 stretched or broken Co–N bond (3.08 Å), 1 stretched or broken C–C bond (3.32 Å), 1 new Co–C contact at a bonding distance (1.91 Å) and 1 new C–C contact at a bonding distance (1.53 Å).", "A spectrum is unlikely to show the adiabatic value, since that form is so unlike the neutral, and a barrier may lie between them.", "In ωB97M-V a doublet form of CoCp(CO)(NCMe)⁻ with no acetonitrile split, in loosely held pieces, lies 0.75 eV higher at 0 K, and gives an affinity of 0.96 eV. In the search's def2-SVP, the lowest form with the neutral's bonds is a doublet 1.6 eV above the lowest of all, and may not be a minimum.", "With its dipole of 6.0 D in ωB97M-V, the neutral may hold an electron very weakly at its own structure, farther out than these bases reach."]}, "breaking": {"a_threshold_is": "The least energy that an electron has to bring, for two parts at rest in their lowest forms. An ion can appear later than that, since no barrier or rate of breaking is calculated, and attachment happens only at the molecule's resonances, which aren't calculated either. A negative threshold means that the step gives out energy. To break a bond into neutrals or an ion pair, an electron usually has to excite the molecule first, which can take several eV more than the energy given. Only the breaks that are listed were calculated, and another, such as one within a ligand or the loss of H2 or HX, may need less.", "breaks": [{"parts": [{"species": "Co(CO)(NCMe)", "name": "(acetonitrile)(carbonyl)cobalt", "spins": {"Co(CO)(NCMe)": "doublet", "Co(CO)(NCMe)⁺": "triplet", "Co(CO)(NCMe)⁻": "triplet"}, "in_ωB97M-V_eV": {"adiabatic ionisation energy": 5.48, "adiabatic electron affinity, to Co(CO)(NCMe)⁻ (rearranged)": 2.08}, "notes": ["Co(CO)(NCMe)⁻ has 1 stretched or broken Co–N bond (3.18 Å), 1 stretched or broken C–C bond (3.78 Å) and 2 new Co–C contacts at a bonding distance (2.02, 2.05 Å).", "In ωB97M-V a singlet form of Co(CO)(NCMe)⁻ with no acetonitrile split lies 1.57 eV higher at 0 K, and gives an affinity of 0.51 eV."]}, {"species": "Cp", "name": "cyclopentadienyl radical", "spins": {"Cp": "doublet", "Cp⁺": "triplet", "Cp⁻": "singlet"}, "in_ωB97M-V_eV": {"adiabatic ionisation energy": 8.32, "adiabatic electron affinity": 1.78}}], "thresholds": [{"bond dissociation energy at 0 K": "CoCp(CO)(NCMe) → Co(CO)(NCMe) + Cp", "eV": {"ωB97M-V": 2.7, "PBE0-D3(BJ)": 2.67, "r²SCAN-D4": 2.95, "B2GP-PLYP-D3(BJ)": 2.92}, "agreement": "They agree on its sign, and span 0.28 eV (10% of ωB97M-V's).", "of_which_eV": {"zero-point": -0.2, "spin–orbit": -0.01}}, {"dissociative ionisation": "e⁻ + CoCp(CO)(NCMe) → Co(CO)(NCMe)⁺ + Cp + 2 e⁻", "eV": {"ωB97M-V": 8.18, "PBE0-D3(BJ)": 8.29, "r²SCAN-D4": 9.01, "B2GP-PLYP-D3(BJ)": 9.19}, "agreement": "They agree on its sign, and span 1.01 eV (12% of ωB97M-V's).", "of_which_eV": {"zero-point": -0.2, "spin–orbit": 0.0}, "dissociation_energy_of_CoCp(CO)(NCMe)⁺_into_these_in_ωB97M-V_eV": 2.68}, {"dissociative ionisation": "e⁻ + CoCp(CO)(NCMe) → Co(CO)(NCMe) + Cp⁺ + 2 e⁻", "eV": {"ωB97M-V": 11.02, "PBE0-D3(BJ)": 10.92, "r²SCAN-D4": 11.14, "B2GP-PLYP-D3(BJ)": 11.11}, "agreement": "They agree on its sign, and span 0.22 eV (2% of ωB97M-V's).", "of_which_eV": {"zero-point": -0.12, "spin–orbit": -0.01}, "dissociation_energy_of_CoCp(CO)(NCMe)⁺_into_these_in_ωB97M-V_eV": 5.52}, {"dissociative attachment": "e⁻ + CoCp(CO)(NCMe) → Co(CO)(NCMe)⁻ (rearranged) + Cp", "eV": {"ωB97M-V": 0.62, "PBE0-D3(BJ)": 0.79, "r²SCAN-D4": 1.08, "B2GP-PLYP-D3(BJ)": 2.63}, "agreement": "They agree on its sign, and span 2.01 eV (324% of ωB97M-V's).", "of_which_eV": {"zero-point": -0.39, "spin–orbit": -0.01}, "dissociation_energy_of_CoCp(CO)(NCMe)⁻_into_these_in_ωB97M-V_eV": 2.33}, {"dissociative attachment": "e⁻ + CoCp(CO)(NCMe) → Co(CO)(NCMe) + Cp⁻", "eV": {"ωB97M-V": 0.92, "PBE0-D3(BJ)": 0.94, "r²SCAN-D4": 1.26, "B2GP-PLYP-D3(BJ)": 1.09}, "agreement": "They agree on its sign, and span 0.34 eV (37% of ωB97M-V's).", "of_which_eV": {"zero-point": -0.2, "spin–orbit": -0.01}, "dissociation_energy_of_CoCp(CO)(NCMe)⁻_into_these_in_ωB97M-V_eV": 2.63}, {"ion pair": "e⁻ + CoCp(CO)(NCMe) → Co(CO)(NCMe)⁺ + Cp⁻ + e⁻", "eV": {"ωB97M-V": 6.4, "PBE0-D3(BJ)": 6.56, "r²SCAN-D4": 7.33, "B2GP-PLYP-D3(BJ)": 7.35}, "agreement": "They agree on its sign, and span 0.95 eV (15% of ωB97M-V's).", "of_which_eV": {"zero-point": -0.2, "spin–orbit": 0.0}}]}, {"parts": [{"species": "CoCp(NCMe)", "name": "(acetonitrile)(cyclopentadienyl)cobalt", "spins": {"CoCp(NCMe)": "triplet", "CoCp(NCMe)⁺": "quartet", "CoCp(NCMe)⁻": "doublet"}, "in_ωB97M-V_eV": {"adiabatic ionisation energy, to CoCp(NCMe)⁺ (rearranged)": 5.72, "adiabatic electron affinity, to CoCp(NCMe)⁻ (rearranged)": 1.84}, "notes": ["CoCp(NCMe) has 1 further Co–C contact at a bonding distance (1.94 Å).", "CoCp(NCMe)⁺ has 1 stretched or broken Co–C bond (3.11 Å).", "CoCp(NCMe)⁻ has 1 stretched or broken Co–N bond (3.08 Å), 1 stretched or broken C–C bond (2.81 Å) and 1 new Co–C contact at a bonding distance (1.96 Å).", "In ωB97M-V a doublet form of CoCp(NCMe)⁻ with no acetonitrile split lies 1.02 eV higher at 0 K, and gives an affinity of 0.82 eV."]}, {"species": "CO", "name": "carbon monoxide", "spins": {"CO": "singlet", "CO⁺": "doublet"}, "in_ωB97M-V_eV": {"adiabatic ionisation energy": 14.21}, "notes": ["No form of CO⁻ was found that holds its electron and lies less than 1 eV above CO, in ωB97X-D3(BJ) and without zero-point energy."]}], "thresholds": [{"bond dissociation energy at 0 K": "CoCp(CO)(NCMe) → CoCp(NCMe) + CO", "eV": {"ωB97M-V": 0.74, "PBE0-D3(BJ)": 0.98, "r²SCAN-D4": 1.52, "B2GP-PLYP-D3(BJ)": 2.43}, "agreement": "They agree on its sign, and span 1.69 eV (228% of ωB97M-V's).", "of_which_eV": {"zero-point": -0.1, "spin–orbit": 0.0}}, {"dissociative ionisation": "e⁻ + CoCp(CO)(NCMe) → CoCp(NCMe)⁺ (rearranged) + CO + 2 e⁻", "eV": {"ωB97M-V": 6.47, "PBE0-D3(BJ)": 6.74, "r²SCAN-D4": 7.64, "B2GP-PLYP-D3(BJ)": 7.96}, "agreement": "They agree on its sign, and span 1.49 eV (23% of ωB97M-V's).", "of_which_eV": {"zero-point": -0.11, "spin–orbit": 0.0}, "dissociation_energy_of_CoCp(CO)(NCMe)⁺_into_these_in_ωB97M-V_eV": 0.96}, {"dissociative ionisation": "e⁻ + CoCp(CO)(NCMe) → CoCp(NCMe) + CO⁺ + 2 e⁻", "eV": {"ωB97M-V": 14.96, "PBE0-D3(BJ)": 14.95, "r²SCAN-D4": 15.35, "B2GP-PLYP-D3(BJ)": 16.46}, "agreement": "They agree on its sign, and span 1.51 eV (10% of ωB97M-V's).", "of_which_eV": {"zero-point": -0.1, "spin–orbit": 0.0}, "dissociation_energy_of_CoCp(CO)(NCMe)⁺_into_these_in_ωB97M-V_eV": 9.46}, {"dissociative attachment": "e⁻ + CoCp(CO)(NCMe) → CoCp(NCMe)⁻ (rearranged) + CO", "eV": {"ωB97M-V": -1.09, "PBE0-D3(BJ)": -0.58, "r²SCAN-D4": -0.27, "B2GP-PLYP-D3(BJ)": 0.45}, "agreement": "They disagree on its sign, and span 1.54 eV (141% of ωB97M-V's).", "of_which_eV": {"zero-point": -0.25, "spin–orbit": 0.0}, "dissociation_energy_of_CoCp(CO)(NCMe)⁻_into_these_in_ωB97M-V_eV": 0.62}, {"ion pair": "e⁻ + CoCp(CO)(NCMe) → CoCp(NCMe)⁻ (rearranged) + CO⁺ + e⁻", "eV": {"ωB97M-V": 13.12, "PBE0-D3(BJ)": 13.4, "r²SCAN-D4": 13.57, "B2GP-PLYP-D3(BJ)": 14.47}, "agreement": "They agree on its sign, and span 1.35 eV (10% of ωB97M-V's).", "of_which_eV": {"zero-point": -0.25, "spin–orbit": 0.0}}]}, {"parts": [{"species": "CoCp(CO)", "name": "carbonyl(cyclopentadienyl)cobalt", "spins": {"CoCp(CO)": "triplet", "CoCp(CO)⁺": "quartet", "CoCp(CO)⁻": "doublet"}, "in_ωB97M-V_eV": {"adiabatic ionisation energy": 7.19, "adiabatic electron affinity": 0.83}}, {"species": "MeCN", "name": "acetonitrile", "spins": {"MeCN": "singlet", "MeCN⁺": "doublet"}, "in_ωB97M-V_eV": {"adiabatic ionisation energy": 11.86}, "notes": ["No form of MeCN⁻ was found that holds its electron and lies less than 1 eV above MeCN, in ωB97X-D3(BJ) and without zero-point energy."]}], "thresholds": [{"bond dissociation energy at 0 K": "CoCp(CO)(NCMe) → CoCp(CO) + MeCN", "eV": {"ωB97M-V": 0.36, "PBE0-D3(BJ)": 0.45, "r²SCAN-D4": 0.9, "B2GP-PLYP-D3(BJ)": 1.26}, "agreement": "They agree on its sign, and span 0.90 eV (250% of ωB97M-V's).", "of_which_eV": {"zero-point": -0.09, "spin–orbit": 0.0}}, {"dissociative ionisation": "e⁻ + CoCp(CO)(NCMe) → CoCp(CO)⁺ + MeCN + 2 e⁻", "eV": {"ωB97M-V": 7.56, "PBE0-D3(BJ)": 7.72, "r²SCAN-D4": 8.47, "B2GP-PLYP-D3(BJ)": 9.01}, "agreement": "They agree on its sign, and span 1.45 eV (19% of ωB97M-V's).", "of_which_eV": {"zero-point": -0.09, "spin–orbit": 0.0}, "dissociation_energy_of_CoCp(CO)(NCMe)⁺_into_these_in_ωB97M-V_eV": 2.05}, {"dissociative ionisation": "e⁻ + CoCp(CO)(NCMe) → CoCp(CO) + MeCN⁺ + 2 e⁻", "eV": {"ωB97M-V": 12.23, "PBE0-D3(BJ)": 12.23, "r²SCAN-D4": 12.57, "B2GP-PLYP-D3(BJ)": 13.32}, "agreement": "They agree on its sign, and span 1.09 eV (9% of ωB97M-V's).", "of_which_eV": {"zero-point": -0.23, "spin–orbit": 0.0}, "dissociation_energy_of_CoCp(CO)(NCMe)⁺_into_these_in_ωB97M-V_eV": 6.73}, {"dissociative attachment": "e⁻ + CoCp(CO)(NCMe) → CoCp(CO)⁻ + MeCN", "eV": {"ωB97M-V": -0.47, "PBE0-D3(BJ)": -0.37, "r²SCAN-D4": -0.17, "B2GP-PLYP-D3(BJ)": 0.91}, "agreement": "They disagree on its sign, and span 1.38 eV (294% of ωB97M-V's).", "of_which_eV": {"zero-point": -0.15, "spin–orbit": -0.01}, "dissociation_energy_of_CoCp(CO)(NCMe)⁻_into_these_in_ωB97M-V_eV": 1.25}, {"ion pair": "e⁻ + CoCp(CO)(NCMe) → CoCp(CO)⁻ + MeCN⁺ + e⁻", "eV": {"ωB97M-V": 11.4, "PBE0-D3(BJ)": 11.42, "r²SCAN-D4": 11.51, "B2GP-PLYP-D3(BJ)": 12.97}, "agreement": "They agree on its sign, and span 1.57 eV (14% of ωB97M-V's).", "of_which_eV": {"zero-point": -0.29, "spin–orbit": -0.01}}]}], "notes": ["In ωB97M-V the lowest dissociative ionisation here is e⁻ + CoCp(CO)(NCMe) → CoCp(NCMe)⁺ (rearranged) + CO + 2 e⁻, at 6.47 eV. It's the lowest in the other methods too.", "Of the thresholds given, the lowest whose ion keeps its own bonds is e⁻ + CoCp(CO)(NCMe) → CoCp(CO)⁺ + MeCN + 2 e⁻, at 7.56 eV.", "In ωB97M-V the lowest dissociative attachment here is e⁻ + CoCp(CO)(NCMe) → CoCp(NCMe)⁻ (rearranged) + CO, at -1.09 eV. It's the lowest in the other methods too.", "Of the thresholds given, the lowest whose ion keeps its own bonds is e⁻ + CoCp(CO)(NCMe) → CoCp(CO)⁻ + MeCN, at -0.47 eV."]}, "structures": [{"species": "CoCp(CO)(NCMe)", "spin": "singlet", "spins_relaxed": ["singlet", "triplet"], "electronic_energies_of_other_low_spins_over_this_one_eV": {"triplet": {"ωB97M-V": 0.03, "PBE0-D3(BJ)": 0.09, "r²SCAN-D4": 0.5, "B2GP-PLYP-D3(BJ)": 1.49}}, "in_ωB97X-D3(BJ)": {"parts": [{"part": "Co", "count": 1, "Hirshfeld_charge_e": -0.01}, {"part": "Cp", "count": 1, "distances_Å": {"Co–C": [2.047, 2.112, 2.116, 2.121, 2.124]}, "Hirshfeld_charge_e": -0.08}, {"part": "CO", "count": 1, "distances_Å": {"Co–C": 1.74}, "Hirshfeld_charge_e": -0.09}, {"part": "NCMe", "count": 1, "distances_Å": {"Co–N": 1.86}, "Hirshfeld_charge_e": 0.18}], "angles_degrees": {"C–Co–Cp": [134], "C–Co–N": [95], "Cp–Co–N": [131]}, "zero_point_energy_eV": 3.847, "atoms_Å": "Co 0.000 0.000 0.000; C -0.084 -1.338 1.632; C -1.393 -1.214 1.031; C -1.308 -1.641 -0.308; C 0.069 -1.968 -0.559; C 0.806 -1.849 0.666; H 0.164 -1.080 2.661; H -2.288 -0.848 1.534; H -2.117 -1.670 -1.036; H 0.471 -2.322 -1.508; H 1.865 -2.063 0.804; C 0.680 0.698 -1.442; O 1.130 1.135 -2.407; C -0.480 3.903 2.123; C -0.323 2.626 1.429; N -0.197 1.628 0.879; H -0.521 4.721 1.390; H -1.412 3.900 2.707; H 0.369 4.072 2.802"}}, {"species": "CoCp(CO)(NCMe)⁺", "spin": "doublet", "⟨S²⟩_in_ωB97M-V": 0.78, "spins_relaxed": ["doublet", "quartet"], "electronic_energies_of_other_low_spins_over_this_one_eV": {"quartet": {"ωB97M-V": 0.47, "PBE0-D3(BJ)": 0.52, "r²SCAN-D4": 1.02, "B2GP-PLYP-D3(BJ)": 0.72}}, "starts_relaxed": {"by the learned potential": 64, "by DFT": 5}, "in_ωB97X-D3(BJ)": {"parts": [{"part": "Co", "count": 1, "Hirshfeld_charge_e": 0.2, "Hirshfeld_spin": 0.97}, {"part": "Cp", "count": 1, "distances_Å": {"Co–C": [2.066, 2.069, 2.117, 2.127, 2.136]}, "Hirshfeld_charge_e": 0.31, "Hirshfeld_spin": 0.01}, {"part": "CO", "count": 1, "distances_Å": {"Co–C": 1.849}, "Hirshfeld_charge_e": 0.16, "Hirshfeld_spin": 0.0}, {"part": "NCMe", "count": 1, "distances_Å": {"Co–N": 1.916}, "Hirshfeld_charge_e": 0.32, "Hirshfeld_spin": 0.02}], "angles_degrees": {"C–Co–Cp": [126], "C–Co–N": [99], "Cp–Co–N": [132]}, "zero_point_energy_eV": 3.856, "atoms_Å": "Co 0.000 0.000 0.000; C -0.390 -1.291 1.569; C -1.579 -1.231 0.745; C -1.229 -1.650 -0.540; C 0.189 -1.989 -0.524; C 0.668 -1.843 0.800; H -0.336 -1.012 2.621; H -2.555 -0.862 1.061; H -1.883 -1.692 -1.411; H 0.759 -2.363 -1.375; H 1.689 -2.021 1.138; C 0.293 0.645 -1.708; O 0.445 0.978 -2.774; C -0.478 3.933 2.173; C -0.333 2.664 1.469; N -0.219 1.669 0.915; H -0.886 4.689 1.486; H -1.160 3.803 3.026; H 0.507 4.261 2.536"}}, {"species": "CoCp(CO)(NCMe)⁻", "spin": "doublet", "⟨S²⟩_in_ωB97M-V": 0.77, "spins_relaxed": ["doublet", "quartet"], "electronic_energies_of_other_low_spins_over_this_one_eV": {"quartet": {"ωB97M-V": 0.5, "PBE0-D3(BJ)": 0.59, "r²SCAN-D4": 1.11, "B2GP-PLYP-D3(BJ)": 0.8}}, "starts_relaxed": {"by the learned potential": 32, "by DFT": 11}, "in_ωB97X-D3(BJ)": {"parts": [{"part": "Co", "count": 1, "Hirshfeld_charge_e": 0.12, "Hirshfeld_spin": 1.0}, {"part": "Cp", "count": 1, "distances_Å": {"Co–C": [2.103, 2.128, 2.18, 2.192, 2.196]}, "Hirshfeld_charge_e": -0.28, "Hirshfeld_spin": 0.05}, {"part": "CO", "count": 1, "distances_Å": {"Co–C": 1.883}, "Hirshfeld_charge_e": -0.3, "Hirshfeld_spin": -0.04}, {"part": "NCMe", "count": 1, "distances_Å": {"Co–N": 3.075}, "Hirshfeld_charge_e": -0.54, "Hirshfeld_spin": -0.01}], "angles_degrees": {"C–Co–Cp": [129], "C–Co–N": [93], "Cp–Co–N": [134]}, "zero_point_energy_eV": 3.759, "atoms_Å": "Co 0.000 0.000 0.000; C 2.089 0.189 -0.161; C 1.692 0.557 1.164; C 1.118 -0.593 1.775; C 1.169 -1.662 0.833; C 1.802 -1.197 -0.351; H 2.558 0.854 -0.888; H 1.784 1.550 1.605; H 0.677 -0.642 2.772; H 0.755 -2.659 0.984; H 1.978 -1.775 -1.259; C -0.363 1.304 -1.309; O -0.550 2.482 -1.026; C -0.400 0.874 -2.774; C -1.716 -0.811 -0.232; N -2.744 -1.341 -0.359; H -0.469 1.746 -3.447; H 0.493 0.272 -3.010; H -1.275 0.217 -2.911"}}], "notes_on_the_results": {"doubts": ["ωB97M-V lies 0.51 eV outside the other functionals' range for e⁻ + CoCp(CO)(NCMe) → CoCp(NCMe)⁻ (rearranged) + CO, so the main value is unsure. In smaller compounds of transition metals where it did so, CCSD(T) usually lay towards the others.", "The double hybrid lies 1.55 eV outside the other functionals' range for e⁻ + CoCp(CO)(NCMe) → Co(CO)(NCMe)⁻ (rearranged) + Cp (and over 0.6 eV for the vertical ionisation energy, the adiabatic ionisation energy, the adiabatic electron affinity and 7 more thresholds). Either side may be wrong, as where one determinant describes a species badly.", "The triplet of CoCp(CO)(NCMe) lies too close to its singlet to be sure of its spin.", "In the reference determinant of B2GP-PLYP-D3(BJ), CoCp(CO)(NCMe)⁺ is a mixture of spins (⟨S²⟩ is 0.97, against 0.75 for a pure doublet), which makes B2GP-PLYP-D3(BJ) less sure.", "In the reference determinant of B2GP-PLYP-D3(BJ), Co(CO)(NCMe) is a mixture of spins (⟨S²⟩ is 1.20, against 0.75 for a pure doublet), which makes B2GP-PLYP-D3(BJ) less sure.", "The methods disagree on the spin of Co(CO)(NCMe)⁻: the singlet is lower in B2GP-PLYP-D3(BJ), by up to 0.67 eV. The relaxed Co(CO)(NCMe)⁻ is taken as the triplet in every method.", "In the reference determinant of B2GP-PLYP-D3(BJ), Co(CO)(NCMe)⁻ is a mixture of spins (⟨S²⟩ is 2.69, against 2.00 for a pure triplet), which makes B2GP-PLYP-D3(BJ) less sure.", "The methods disagree on the spin of CoCp(NCMe): the singlet is lower in B2GP-PLYP-D3(BJ), by up to 0.28 eV. The relaxed CoCp(NCMe) is taken as the triplet in every method.", "In the reference determinant of B2GP-PLYP-D3(BJ), CoCp(NCMe) is a mixture of spins (⟨S²⟩ is 2.48, against 2.00 for a pure triplet), which makes B2GP-PLYP-D3(BJ) less sure.", "In the reference determinant of B2GP-PLYP-D3(BJ), CoCp(NCMe)⁻ is a mixture of spins (⟨S²⟩ is 1.06, against 0.75 for a pure doublet), which makes B2GP-PLYP-D3(BJ) less sure.", "The methods disagree on the spin of CoCp(CO)⁺: the doublet is lower in r²SCAN-D4, by up to 0.11 eV. The relaxed CoCp(CO)⁺ is taken as the quartet in every method.", "In ωB97M-V, CoCp(CO)⁻ is a mixture of spins (⟨S²⟩ is 0.94, against 0.75 for a pure doublet), and no energy is corrected for that.", "In the reference determinant of B2GP-PLYP-D3(BJ), CoCp(CO)(NCMe)⁺ at the neutral's structure is a mixture of spins (⟨S²⟩ is 0.91, against 0.75 for a pure doublet), which makes B2GP-PLYP-D3(BJ) less sure.", "In the reference determinant of B2GP-PLYP-D3(BJ), CoCp(CO)(NCMe) at the anion's structure is a mixture of spins (⟨S²⟩ is 2.48, against 2.00 for a pure triplet), which makes B2GP-PLYP-D3(BJ) less sure."]}, "run_times": ["ωB97X-D3(BJ) relaxations of a neutral species, with its vibrations, and its single points in four functionals and with spin–orbit coupling, and its ions at that structure, its Hartree–Fock orbitals and its dipole in small fields, in PySCF (19 atoms): 1,879 s on 16 vCPUs (Intel Xeon).", "search over the ions' shapes, conformers and spins, with the learned potential OrbMol-v2, 6 runs (6 to 19 atoms): 21 to 176 s each on 4 vCPUs (AMD EPYC, Intel Xeon).", "ωB97X-D3(BJ) relaxations of a cation, with its vibrations, and its single points in four functionals and with spin–orbit coupling, in PySCF (19 atoms): 1,675 s on 16 vCPUs (AMD EPYC).", "ωB97X-D3(BJ) relaxations of an anion, with its vibrations, and its single points in four functionals and with spin–orbit coupling, in PySCF (19 atoms): 3,148 s on 16 vCPUs (AMD EPYC).", "ωB97X-D3(BJ) relaxations of an anion, with its vibrations, and its single points in four functionals and with spin–orbit coupling, in PySCF (19 atoms): 2,070 s on 32 vCPUs (AMD EPYC).", "ωB97X-D3(BJ) relaxations of an anion, with its vibrations, and its single points in four functionals and with spin–orbit coupling, in PySCF, 5 runs (13 to 19 atoms): 1,333 to 4,251 s each on 8 vCPUs (AMD EPYC, Intel Xeon).", "search over shapes, conformers and spins, with the learned potential OrbMol-v2 (9 atoms): 26 s on 4 vCPUs (AMD EPYC).", "ωB97X-D3(BJ) relaxations of a neutral species, with its vibrations, and its single points in four functionals and with spin–orbit coupling, and its ions at that structure, its Hartree–Fock orbitals and its dipole in small fields, in PySCF, 4 runs (2 to 10 atoms): 21 to 1,569 s each on 4 vCPUs (AMD EPYC).", "ωB97X-D3(BJ) relaxations of a cation, with its vibrations, and its single points in four functionals and with spin–orbit coupling, in PySCF, 4 runs (2 to 10 atoms): 26 to 1,080 s each on 4 vCPUs (AMD EPYC).", "ωB97X-D3(BJ) relaxations of an anion, with its vibrations, and its single points in four functionals and with spin–orbit coupling, in PySCF, 3 runs (9 to 10 atoms): 441 to 3,153 s each on 4 vCPUs (AMD EPYC).", "ωB97X-D3(BJ) relaxations of an anion, with a single point in ωB97M-V, in PySCF (9 atoms): 121 s on 4 vCPUs (AMD EPYC).", "ωB97X-D3(BJ) relaxations of a neutral species, with its vibrations, and its single points in four functionals and with spin–orbit coupling, and its ions at that structure, its Hartree–Fock orbitals and its dipole in small fields, in PySCF, 2 runs (13 to 17 atoms): 2,057 to 3,860 s each on 8 vCPUs (AMD EPYC, Intel Xeon).", "ωB97X-D3(BJ) relaxations of a cation, with its vibrations, and its single points in four functionals and with spin–orbit coupling, in PySCF, 2 runs (13 to 17 atoms): 1,116 to 2,951 s each on 8 vCPUs (AMD EPYC).", "ωB97X-D3(BJ) relaxations of a neutral species, with a single point in ωB97M-V, in PySCF (17 atoms): 149 s on 8 vCPUs (AMD EPYC).", "ωB97X-D3(BJ) relaxations of an anion, in PySCF, 2 runs (2 to 6 atoms): 14 to 135 s each on 4 vCPUs (AMD EPYC)."]}